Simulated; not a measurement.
{"formula": "Rb2Ag3Cl5", "space_group": "C2/m", "property": "electric field gradients and quadrupole couplings", "method": {"name": "r²SCAN+rVV10", "program": "dft", "known_error": "In our tests on 74 crystals, 83 quadrupole couplings of various elements lay typically 10% from the measured ones, and within 25% four times in five, though small ones can be far off."}, "notes": ["The gradients are for atoms at rest. Vzz is the tensor's principal value of largest size. A coupling is the size of eQVzz/h, for the isotope's tabulated quadrupole moment Q (Stone, IAEA, INDC(NDS)-0833, 2021). A site's number counts its element's sites in the structure's order.", "The remaining notes are on the crystal's structure and ground state.", "r²SCAN+rVV10 puts Cu's and Ag's filled d levels too high, so such a compound's gap is typically 1 to 2 eV too narrow, and can close."], "values": {"sites": {"Rb": {"Vzz_1e21_V_per_m2": -1.2, "asymmetry": 0.02, "isotope": "87Rb", "quadrupole_coupling_size_MHz": 3.88, "highest_NQR_line_MHz": 1.94}, "Ag1": {"Vzz_1e21_V_per_m2": 4.82, "asymmetry": 0.26}, "Ag2": {"Vzz_1e21_V_per_m2": 2.25, "asymmetry": 0.33}, "Cl1": {"Vzz_1e21_V_per_m2": 8.54, "asymmetry": 0.08, "Vzz_axis": "towards a neighbouring Ag", "isotope": "35Cl", "quadrupole_coupling_size_MHz": 16.9, "highest_NQR_line_MHz": 8.45}, "Cl2": {"Vzz_1e21_V_per_m2": -6.76, "asymmetry": 0.31, "Vzz_axis": "at 85° to its shortest bond (to Ag)", "isotope": "35Cl", "quadrupole_coupling_size_MHz": 13.4, "highest_NQR_line_MHz": 6.78}, "Cl3": {"Vzz_1e21_V_per_m2": 4.55, "asymmetry": 0.72, "Vzz_axis": "at 21° to its shortest bond (to Ag)", "isotope": "35Cl", "quadrupole_coupling_size_MHz": 9.0, "highest_NQR_line_MHz": 4.87}}}, "structure": {"cell": {"a": 14.592, "b": 4.235, "c": 9.035, "beta": 112.69}, "sites": [["Rb", "4i", 0.1702, 0, 0.7099], ["Ag", "2a", 0, 0, 0], ["Ag", "4i", 0.4383, 0, 0.7398], ["Cl", "2d", 0, 0.5, 0.5], ["Cl", "4i", 0.1691, 0, 0.3293], ["Cl", "4i", 0.3831, 0, 0.0412]], "relaxed_in": "r²SCAN+rVV10", "starting_structure": "a calculated one from the Alexandria database"}, "ground_state": {"method": "r²SCAN+rVV10", "program": "dft", "energy_above_hull_meV_per_atom": 3, "magnetic_order": "none"}, "notes_on_the_results": {"notes": ["By Löwdin's projections, Cl1's p orbital along the axis of Vzz holds 1.83 electrons, and the two across it 1.95 each on average; Cl2's p orbital along the axis of Vzz holds 1.95 electrons, and the two across it 1.86 each on average; Cl3's p orbital along the axis of Vzz holds 1.84 electrons, and the two across it 1.90 each on average. These counts move charge from anions to cations, so they compare only between sites with like neighbours, and to about 0.03 electron. In our tests an imbalance of under 0.2 electron followed the gradient poorly."]}, "run_times": {"this_property": ["r²SCAN+rVV10 single point with electric field gradients (10 atoms, 144 k-points): 36 s on 4 vCPUs (Intel Xeon).", "r²SCAN+rVV10 single point (10 atoms, 144 k-points): 44 s on 4 vCPUs (Intel Xeon).", "Together these used 5.3 vCPU-minutes."]}}